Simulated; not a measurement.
{"formula": "DyCuPb", "space_group": "P6_3mc", "property": "Seebeck coefficient against doping and temperature", "of": {"carriers": "electrons"}, "method": {"name": "Boltzmann equation at a constant relaxation time, on r²SCAN's bands with spin–orbit coupling", "program": "VASP 6.6.1 and BoltzTraP2 26.3.1", "known_error": "In our tests on six undoped semimetals at 300 K, it had the wrong sign in four, and missed the measured coefficients by 9 to 177 μV/K. In later tests with our DFT code on ScAs and WSi₂, whose bands overlap by over 1 eV, it had the right signs, and missed their small coefficients by up to 7 μV/K. Our only test on a doped crystal whose bands overlap by over 0.1 eV in r²SCAN was Cu₃SbSe₄, which is really a semiconductor, and there it missed measured coefficients by up to 340 μV/K."}, "notes": ["The bands are VASP's, with its own PAW files, since our DFT code can't give spin–orbit coupling with the PAW files that we made to hold 4f in the core. So their gap without the coupling can differ from the ground state's.", "Each mass is that of one parabolic band with as many electrons and the same conductivity or Seebeck coefficient. Those are of the electrons alone, and count the undoped crystal's own among them.", "The values without an axis are for grains of all orientations side by side.", "While one sign of carrier conducts, the coefficient depends on how the relaxation time changes with energy, and not on its length. The second set of values has scattering in proportion to the density of states, which in doped crystals missed measurements by more, nearly always falling short, and sometimes had the wrong sign. Among undoped semimetals it had the measured sign in CoSi, NbP, NbAs, TaAs and ScAs, but on r²SCAN's bands not in Fe₂VAl.", "Doping only moves the Fermi level in the static crystal's bands, which is crude at 10²¹ per cm³. Phonon drag and polarons are left out, and whether the crystal can be so doped or so heated isn't calculated.", "The remaining notes are on the crystal's structure and ground state.", "A real form can lie above another if it is made at high pressure or temperature. DFT can also misrank two forms, as r²SCAN puts rutile above anatase, and hcp Co above bcc.", "Dy is calculated as trivalent, with its 4f electrons held in the core, so their moment and levels are left out. Its PAW file is pslibrary's, regenerated with an added f projector that was set by agreement with VASP.", "The ground state's values with spin–orbit coupling are our DFT code's without it, plus the changes that VASP finds in r²SCAN, since our DFT code can't add it with our PAW files that hold 4f electrons in the core."], "caution": "Some of these results are doubtful; see the notes after them.", "values": {"net_doping_per_cm3": [1e+18, 1e+19, 1e+20, 1e+21], "seebeck_coefficient_microvolt_per_K": {"300 K": [-15, -15, -15, -15], "600 K": [-27, -27, -28, -29], "900 K": [-34, -34, -36, -41]}, "seebeck_coefficient_with_scattering_by_density_of_states_microvolt_per_K": {"300 K": [6, 6, 7, 13], "600 K": [19, 19, 18, 20], "900 K": [23, 23, 23, 25]}, "seebeck_coefficient_by_axis_microvolt_per_K": {"a": {"300 K": [-15, -15, -14, -12], "600 K": [-26, -26, -26, -24], "900 K": [-33, -33, -33, -34]}, "c": {"300 K": [-20, -20, -21, -26], "600 K": [-35, -35, -38, -53], "900 K": [-42, -42, -48, -72]}}, "conductivity_over_relaxation_time_1e18_per_ohm_m_s": {"300 K": [72, 73, 75, 98], "600 K": [72, 72, 75, 97], "900 K": [73, 73, 75, 96]}, "conductivity_over_relaxation_time_by_axis_1e18_per_ohm_m_s": {"a": {"300 K": [93, 93, 96, 120], "600 K": [92, 92, 95, 120], "900 K": [92, 92, 94, 120]}, "c": {"300 K": [32, 32, 34, 51], "600 K": [33, 33, 35, 52], "900 K": [36, 36, 37, 54]}}, "undoped_seebeck_coefficient_microvolt_per_K": {"300 K": -15, "600 K": -27, "900 K": -34}, "undoped_seebeck_coefficient_with_scattering_by_density_of_states_microvolt_per_K": {"300 K": 6, "600 K": 19, "900 K": 23}, "undoped_seebeck_coefficient_by_axis_microvolt_per_K": {"a": {"300 K": -15, "600 K": -26, "900 K": -33}, "c": {"300 K": -20, "600 K": -35, "900 K": -41}}, "undoped_conductivity_over_relaxation_time_1e18_per_ohm_m_s": {"300 K": 72, "600 K": 72, "900 K": 73}, "undoped_conductivity_over_relaxation_time_by_axis_1e18_per_ohm_m_s": {"a": {"300 K": 93, "600 K": 92, "900 K": 92}, "c": {"300 K": 32, "600 K": 33, "900 K": 36}}, "undoped_carriers_of_each_sign_per_cm3": {"300 K": 4.1e+20, "600 K": 4.3e+20, "900 K": 4.9e+20}, "fermi_level_above_the_conduction_band_bottom_eV": {"300 K": [0.16, 0.16, 0.18, 0.31], "600 K": [0.15, 0.15, 0.17, 0.3], "900 K": [0.13, 0.13, 0.15, 0.28]}, "conductivity_mass_in_electron_masses": {"300 K": [0.38, 0.38, 0.39, 0.52], "600 K": [0.42, 0.42, 0.43, 0.55], "900 K": [0.47, 0.47, 0.48, 0.58]}, "seebeck_mass_in_electron_masses": {"300 K": [1.0, 1.0, 1.0, 1.1], "600 K": [1.1, 1.1, 1.1, 1.2], "900 K": [1.1, 1.1, 1.1, 1.2]}, "highest_power_factor_over_relaxation_time_1e10_W_per_m_K2_s": {"300 K": 2.1, "600 K": 8.3, "900 K": 16}, "doping_at_that_power_factor_per_cm3": {"300 K": 1e+21, "600 K": 1e+21, "900 K": 1e+21}, "seebeck_coefficient_at_that_power_factor_microvolt_per_K": {"300 K": -15, "600 K": -29, "900 K": -41}, "overlap_of_these_bands_eV": 0.96}, "structure": {"cell": {"a": 4.567, "c": 7.367}, "sites": [["Dy", "2a", 0, 0, 0], ["Cu", "2b", "1/3", "2/3", 0.1693], ["Pb", "2b", "1/3", "2/3", 0.7697]], "relaxed_in": "r²SCAN", "starting_structure": "a calculated one from the Materials Project"}, "ground_state": {"method": "r²SCAN", "program": "our DFT code", "energy_above_hull_meV_per_atom": 27, "magnetic_order_without_4f_moments": "none"}, "notes_on_the_results": {"notes": ["The undoped crystal's own electrons and holes change the coefficient by 10 μV/K or more up to 10²¹ per cm³ at 300 K, up to 10²¹ at 600 K and up to 10²¹ at 900 K, and the second set's often at heavier doping and lower temperature too. Those values hang on the overlap, and on giving electrons and holes the same relaxation time. r²SCAN can close a real gap. In our DFT code and without spin–orbit coupling, HSE06 gives these bands no gap.", "The bands have an overlap of 0.96 eV, against an overlap of 0.96 eV without spin–orbit coupling. A narrow gap or an overlap can change much with the method, and these results with it. The 4f electrons of Dy are held in the core. That leaves out their moments, which would scatter the carriers, and their levels, which may lie in the gap and trap them.", "Within 0.3 eV of their bottom, the conduction bands have minima at M (3 valleys). Valleys with a barrier of under 15 meV between them count as one.", "BoltzTraP2 interpolated the bands from 668 k-points that symmetry leaves distinct, and misses further points in and around the overlap by about 2 meV.", "If the real crystal has a gap, even HSE06 may leave it too narrow or closed, since the structure was relaxed without one, which can move the bonds that set it.", "The undoped values hang on the overlap, and the coefficient above all on the assumption that electrons and holes have the same relaxation time. At 300, 600 and 900 K the two sets disagree even in its sign, so the bands alone don't settle it.", "The highest power factor is sought among the dopings of 10¹⁷ to 10²¹ per cm³ that give the coefficient the carriers' own sign, and leave the Fermi level within 0.5 eV of the overlap. At 300, 600 and 900 K it is still rising at one of those limits. At 300, 600 and 900 K its coefficient is under 100 μV/K in size, so the carriers' own conduction of heat would leave a poor thermoelectric.", "The remaining notes are on the crystal's structure and ground state.", "The crystal lies 27 meV per atom above another structure of this formula, one built by analogy with a form of DyAuPb, in space group F-43m."]}, "run_times": {"this_property": ["VASP, r²SCAN single point, 2 runs (6 atoms): 38 s (48 k-points, light settings) and 2.3 min (486 k-points) on 4 vCPUs (AMD EPYC).", "VASP, r²SCAN single point with band energies (6 atoms, 486 k-points, bands at 90 k-points): 2.1 min on 16 vCPUs (AMD EPYC).", "VASP, r²SCAN+SOC single point with band energies, 4 runs (6 atoms, 486 k-points): from 20 min (bands at 30 k-points) to 57 min (bands at 182 k-points) on 16 vCPUs (Intel Xeon), summing to 2.5 h.", "BoltzTraP2, band interpolation and Boltzmann transport (6 atoms, 22 bands, 668 irreducible k-points): 34 s on 4 vCPUs (Intel Xeon).", "BoltzTraP2, band interpolation and search for valleys (6 atoms, 22 bands, 668 irreducible k-points): 25 s on 4 vCPUs (Intel Xeon).", "Together these used 42 vCPU-hours."]}}